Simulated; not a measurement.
{"formula": "Cu4HfS4", "space_group": "I-42m", "property": "Seebeck coefficient against doping and temperature", "of": {"carriers": "electrons"}, "method": {"name": "Boltzmann equation at a constant relaxation time, on HSE06's bands with spin–orbit coupling, as our own script fitted them to its levels and r²SCAN's", "program": "The DFT code and BoltzTraP2 26.3.1", "known_error": "In our only tests with gaps over 1 eV in r²SCAN, on three oxides and TiCoSb, whose gaps reach 2.2 eV, it fell short of all 14 measured coefficients, typically by a third."}, "notes": ["BoltzTraP2 interpolated the bands from 207 k-points that symmetry leaves distinct, and misses further points near the edges by about 2 meV.", "Each mass is that of one parabolic band with as many electrons and the same conductivity or Seebeck coefficient.", "The values without an axis are for grains of all orientations side by side.", "While one sign of carrier conducts, the coefficient depends on how the relaxation time changes with energy, and not on its length. The second set of values has scattering in proportion to the density of states, which in doped crystals missed measurements by more, nearly always falling short, and sometimes had the wrong sign.", "Doping only moves the Fermi level in the static crystal's bands, which is crude at 10²¹ per cm³. Phonon drag and polarons are left out, and whether the crystal can be so doped or so heated isn't calculated.", "The remaining notes are on the crystal's structure and ground state.", "r²SCAN puts Cu's and Ag's filled d levels too high, so such a compound's gap is typically 0.6 to 1.1 eV too narrow, and can close."], "caution": "Some of these results are doubtful; see the notes after them.", "structure": {"cell": {"a": 5.525, "c": 10.73}, "sites": [["Cu", "4c", 0, 0.5, 0], ["Cu", "4e", 0, 0, 0.2596], ["Hf", "2a", 0, 0, 0], ["S", "8i", 0.2501, 0.2501, 0.3724]], "relaxed_in": "r²SCAN", "starting_structure": "a calculated one from the Alexandria database"}, "values": {"net_doping_per_cm3": [1e+18, 1e+19, 1e+20, 1e+21], "seebeck_coefficient_microvolt_per_K": {"300 K": [-510, -314, -138, -40], "600 K": [-608, -411, -222, -86], "900 K": [-674, -476, -283, -127]}, "seebeck_coefficient_with_scattering_by_density_of_states_microvolt_per_K": {"300 K": [-451, -257, -93, 0], "600 K": [-544, -347, -159, -17], "900 K": [-599, -401, -207, -45]}, "seebeck_coefficient_by_axis_microvolt_per_K": {"a": {"300 K": [-512, -316, -139, -29], "600 K": [-603, -406, -215, -68], "900 K": [-661, -463, -269, -108]}, "c": {"300 K": [-462, -268, -114, -119], "600 K": [-709, -515, -353, -181], "900 K": [-811, -613, -418, -210]}}, "conductivity_over_relaxation_time_1e18_per_ohm_m_s": {"300 K": [0.049, 0.49, 4.5, 30], "600 K": [0.041, 0.41, 3.9, 29], "900 K": [0.035, 0.35, 3.4, 26]}, "conductivity_over_relaxation_time_by_axis_1e18_per_ohm_m_s": {"a": {"300 K": [0.071, 0.7, 6.6, 40], "600 K": [0.059, 0.59, 5.6, 36], "900 K": [0.048, 0.48, 4.6, 32]}, "c": {"300 K": [0.0062, 0.059, 0.38, 12], "600 K": [0.0057, 0.057, 0.58, 13], "900 K": [0.0088, 0.088, 0.93, 14]}}, "fermi_level_above_the_conduction_band_bottom_eV": {"300 K": [-0.09, -0.03, 0.05, 0.24], "600 K": [-0.24, -0.12, 0.01, 0.22], "900 K": [-0.42, -0.24, -0.05, 0.19]}, "conductivity_mass_in_electron_masses": {"300 K": [0.57, 0.58, 0.63, 0.93], "600 K": [0.68, 0.68, 0.72, 0.99], "900 K": [0.81, 0.81, 0.84, 1.1]}, "seebeck_mass_in_electron_masses": {"300 K": [1.1, 1.1, 1.2, 1.4], "600 K": [1.2, 1.2, 1.2, 1.5], "900 K": [1.3, 1.3, 1.4, 1.6]}, "highest_power_factor_over_relaxation_time_1e10_W_per_m_K2_s": {"300 K": 8.6, "600 K": 23, "900 K": 42}, "doping_at_that_power_factor_per_cm3": {"300 K": 1e+20, "600 K": 3e+20, "900 K": 1e+21}, "seebeck_coefficient_at_that_power_factor_microvolt_per_K": {"300 K": -141, "600 K": -139, "900 K": -127}, "gap_of_these_bands_eV": 2.85}, "ground_state": {"method": "r²SCAN", "program": "dft", "energy_above_hull_meV_per_atom": 57, "magnetic_order": "none"}, "notes_on_the_results": {"notes": ["The bands are r²SCAN's, corrected by a fit to HSE06's own levels at 36 k-points. Near the edges the fit misses a point that is left out of it by about 4 meV, on average.", "The bands have a gap of 2.85 eV, against a gap of 1.89 eV in r²SCAN with spin–orbit coupling.", "Within 0.3 eV of their bottom, the conduction bands have minima at a point near k = (0, 0, 0.31) (2 valleys), at a point near k = (0.19, 0.18, 0.99) (4 valleys, in one spin–orbit branch, 0.17 eV higher) and at a point near k = (0.07, 0.07, 1) (4 valleys, in one spin–orbit branch, 0.26 eV higher). Here k is in the reciprocal axes of the conventional cell. Valleys with a barrier of under 15 meV between them count as one. Where the coupling parts the spins, a valley that is named for a point may lie beside it.", "The highest power factor is sought among the dopings of 10¹⁷ to 10²¹ per cm³ that give the coefficient the carriers' own sign, and leave the Fermi level within 0.5 eV of the gap. At 900 K it is still rising at one of those limits."]}, "run_times": {"this_property": ["r²SCAN+SOC single point with band energies, 5 runs (9 atoms, 75 k-points): from 16 s (bands at 113 k-points) to 44 s (bands at 26 k-points) on 16 vCPUs, summing to 2.4 min.", "r²SCAN+SOC single point with band energies (9 atoms, 75 k-points, bands at 6 k-points): 49 s on 4 vCPUs (Intel Xeon).", "Gaussian-process model of a hybrid's correction to the bands, 3 runs: 1 to 3 s each on 4 vCPUs (AMD EPYC), summing to 6 s.", "HSE06+SOC single point with band energies, 2 runs (9 atoms, 3×3×3 k-mesh, light settings): 2.5 min (bands at 12 k-points) and 4.3 min (bands at 18 k-points) on 16 vCPUs (Intel Xeon).", "BoltzTraP2, band interpolation and Boltzmann transport (9 atoms, 20 bands, 207 irreducible k-points): 7 s on 4 vCPUs (AMD EPYC).", "BoltzTraP2, band interpolation and search for valleys (9 atoms, 20 bands, 207 irreducible k-points): 3 s on 4 vCPUs (AMD EPYC).", "Together these used 2.5 vCPU-hours."]}}